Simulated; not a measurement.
{"formula": "Cr3NiB6", "space_group": "Amm2", "property": "orbital make-up of the electronic states", "method": {"name": "r²SCAN, with Löwdin's projections of the states", "program": "our DFT code", "known_error": "In our tests on 61 crystals, our DFT code and VASP agreed within 0.05 eV on a centre and 1 point on a share nine times in ten, but another choice of orbitals often changes a share by 10 to 60% of itself, and typically moves a centre by 0.1 eV, or by 0.3 for an early metal's d and 0.7 for a metal's p."}, "notes": ["Our DFT code projects the states on free atoms' orbitals, made orthogonal by Löwdin's method, and our own script averages over energy, so counts and shares are approximate.", "A shell's centre is the mean energy of the middle 80% of its filled states, over all its element's atoms, and its marks are the means around their 10% and 90% points. Its count includes its share of the bonds, so a formally empty shell has one too.", "Energies are from the Fermi level, and states are counted down to −12 eV, or −17 for Cr 3d and B 2p. A shell may have gaps between its marks, so its centre is a mean and needn't be a level. Weight in a distant band can pull a mark far out, and the centre too.", "Densities of states are of both spins, and are converged to about 5%, except beside narrow peaks and in dips. Those at the Fermi level are averaged over about 0.1 eV, so beside a steep edge they take in its tail.", "The rest of the states lies in shells that aren't named, such as most elements' outer s, or in no orbital, as between the atoms. Most metals' empty p shells aren't projected on, so their neighbours' counts and shares take in part of that weight.", "The remaining notes are on the crystal's structure and ground state.", "r²SCAN puts the magnetic metals Cr, Fe and Co too low in energy beside many of their compounds, so one that has been made can seem unstable, most of all where that element is among its competing phases.", "r²SCAN can give a metal moments that are too large, or that the real one lacks, and can choose the wrong order."], "caution": "The crystal's structure or ground state is in some doubt; see the notes after the results.", "values": {"filled_shells": {"Cr 3d": {"electrons_per_atom": 5.1, "centre_eV": -2.85, "lower_mark_eV": -7.1, "upper_mark_eV": -0.5}, "Ni 3d": {"electrons_per_atom": 8.7, "centre_eV": -2.88, "lower_mark_eV": -5.1, "upper_mark_eV": -1.1}, "B 2p": {"electrons_per_atom": 2.6, "centre_eV": -5.81, "lower_mark_eV": -10.6, "upper_mark_eV": -2.4}}, "states_at_the_fermi_level_per_eV_per_atom": 0.4, "mean_states_per_eV_per_atom_in_ranges_from_the_fermi_level": {"−1.5 to 0 eV": 0.51, "−0.3 to 0 eV": 0.37, "0 to 0.3 eV": 0.41, "0 to 1.5 eV": 0.44}, "shares_at_the_fermi_level_percent": {"Cr 3d": 74, "B 2p": 13, "Ni 3d": 11, "the rest": 2}, "states_at_the_fermi_level_per_eV_per_atom_of_its_element": {"Cr 3d": 0.97, "Ni 3d": 0.44, "B 2p": 0.084}}, "structure": {"cell": {"a": 2.933, "b": 3.071, "c": 17.646}, "sites": [["Cr", "2a", 0, 0, 0], ["Cr", "2a", 0, 0, 0.2768], ["Cr", "2b", 0.5, 0, 0.132], ["Ni", "2b", 0.5, 0, 0.4072], ["B", "2a", 0, 0, 0.5832], ["B", "2a", 0, 0, 0.68], ["B", "2a", 0, 0, 0.8795], ["B", "2b", 0.5, 0, 0.5292], ["B", "2b", 0.5, 0, 0.7292], ["B", "2b", 0.5, 0, 0.8262]], "relaxed_in": "r²SCAN", "starting_structure": "a calculated one from the Materials Project"}, "ground_state": {"method": "r²SCAN", "program": "our DFT code", "energy_above_hull_meV_per_atom": 22, "magnetic_order": "antiferromagnetic", "kind_of_order_is_decided_in_this_method": false}, "notes_on_the_results": {"notes": ["Within 1.5 eV of the Fermi level the density of states, per eV and atom and averaged over about 0.1 eV, is highest (0.77) at the lower end of that range. Within 1.5 eV of the Fermi level it is lowest (0.33) at +0.50 eV.", "The remaining notes are on the crystal's structure and ground state.", "The magnetic order is undecided, since the lowest states are too close to rank with confidence.", "In its magnetic order, a distortion shifts atoms by up to 0.01 Å, which is averaged out in the structure that is given."]}, "run_times": {"this_property": ["Our DFT code, r²SCAN single point with density of states (20 atoms, 1,008 k-points, 5,808-point k-mesh for the density of states, spin-polarised): 11 min on 16 vCPUs (AMD EPYC)."]}}